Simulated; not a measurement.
{"material": "amorphous SiO₂/largely crystalline HfO₂ with an oxide layer of 50% La and 50% Ra", "family": "dipole layers between amorphous silica and largely crystalline hafnia", "design": {"dopant": "La", "codopant": "Ra", "share": 50}, "added_cations_1e14_per_cm2": {"La": 3.63, "Ra": 3.63}, "method": "Learned potentials made this structure. NEP89 quenched the two films, and PET-MAD relaxed them, and then, with every mass set to 25 u, melted the middle of the stack at 5000 K, held it at 3200 K for 4.5 ps, cooled it to 1400 K in 9 ps and then to 100 K, and relaxed it. r²SCAN at 500 eV (PAW, Γ point, dipole correction) then relaxed it for up to 12 steps, towards 0.12 eV/Å. Atoms tagged 0 stayed where the potentials put them, and those tagged 2 moved as one body. The undoped stacks' and crystalline oxides' values were calculated beforehand in the DFT code, with the same PAW files. A threshold shift is the vacuum step of a blank, which is the same stack with a layer of HfO₂, less this stack's.", "check_against_measurements": "This method missed its check: for six elements, differences between mean shifts were 0.32 V off, where 0.25 was allowed and predicting no change gives 0.44. That supports a large change's direction, and not its size. The other quantities are unchecked. No measured shift was compared for Ra.", "limits": "There is no silicon channel, gate metal or fixed charge, and the layer was put at the interface by hand. The potentials have no explicit long-range electrostatics. PET-MAD's energies favour large dipoles more than r²SCAN's do, so it probably exaggerates differences between layers. The slab's free faces can set its gap. The melt's height is fixed by an assumed volume for each oxide, which the added thickness mostly repeats.", "note": "This is one small glass. Its step scatters from glass to glass by 0.6 to 1.2 V, depending on the layer, so only the mean of many is a prediction. A state's shares are as the DFT code divides it among the atoms, and another division would give other shares.", "zero_of_the_shifts": "The blank only adds HfO₂ to HfO₂, which should shift nothing, yet its vacuum step lies 0.26 ± 0.05 V from that of the stack with no layer, for an unknown cause. So the zero of these shifts is unsure by about that much, and those from the blank were mostly more negative than the measured ones.", "threshold_shift_of_all_cells_V": {"mean": -1.103, "standard_error": 0.084, "cells": 127, "mean_from_the_stack_with_no_layer": -0.842}, "r2SCAN": {"vacuum_step_hafnia_less_silica_eV": -0.79, "slab_gap_eV": 2.917, "highest_filled_state_shares": {"Si": 0.01, "O": 0.83, "Hf": 0.0, "Ra": 0.03, "La": 0.13}, "lowest_empty_state_shares": {"Si": 0.01, "O": 0.38, "Hf": 0.03, "Ra": 0.53, "La": 0.04}, "threshold_shift_V": -0.718, "largest_force_left_eV_per_angstrom": 0.121, "dopants": {"La": {"effective_coordination_number": 5.0, "oxygen_bond_angstrom": 2.369, "share_of_its_oxygens_on_Si": 0.47, "share_of_its_oxygens_on_Hf": 0.47}, "Ra": {"effective_coordination_number": 4.76, "oxygen_bond_angstrom": 2.678, "share_of_its_oxygens_on_Si": 0.33, "share_of_its_oxygens_on_Hf": 0.61}}, "Si_O_Si_bridges": 44, "oxygens_on_one_Si": 8, "O_O_bonds": 0}, "structure_from_the_learned_potentials": {"cell_angstrom": [10.5, 10.5, 30.0], "elements": "Si O O O O O O Si O Si O O Si O Si Si O O O O O O O Si O Si Si Si O Si O O Si O Si O O O Si Si O O O O O O Si Si O O O O O O Si Si O O O O O Si Si O O O O Si O Si O Si O Hf Hf O Hf Hf Hf O O Hf Hf O O Hf Hf O Hf O O O O O O O Hf O Hf Hf O O O Hf O O O O O O Hf O O Hf O O O Hf O O O Hf O O O Hf O Hf O O O O O O O Hf Hf O Hf Hf O O O O O O Ra O O O Ra La Ra O O O O La La Ra O La", "tags": "000101010101000101100110101010011100000101101001111000110010110010111110122221212221221211212122211112212211221111111222222112211121212112212111111111111111111111", "positions_angstrom": [[4.192, 7.309, 6.399], [10.113, 2.678, 7.075], [5.676, 0.878, 5.277], [4.183, 7.304, 12.355], [7.445, 2.252, 6.782], [3.989, 4.718, 12.43], [2.158, 2.069, 6.553], [10.322, 0.85, 11.816], [2.629, 6.923, 6.171], [0.676, 10.351, 14.498], [1.363, 6.406, 8.499], [2.466, 8.076, 10.474], [7.486, 5.762, 8.733], [6.693, 7.176, 8.62], [5.198, 10.013, 6.096], [8.02, 0.371, 9.824], [8.448, 8.192, 6.532], [7.753, 5.196, 10.233], [0.81, 6.721, 13.715], [10.499, 6.681, 6.132], [5.989, 3.708, 5.409], [2.796, 2.828, 11.031], [0.39, 6.631, 10.99], [3.377, 1.341, 7.349], [2.065, 0.795, 14.285], [1.363, 6.176, 6.872], [3.759, 8.572, 11.332], [5.959, 2.256, 6.159], [7.853, 3.554, 12.436], [1.162, 3.162, 7.235], [6.44, 9.789, 7.117], [9.13, 5.745, 12.514], [1.681, 6.696, 10.035], [8.954, 0.263, 11.193], [8.837, 1.728, 7.38], [5.156, 6.067, 6.039], [8.263, 9.516, 8.935], [6.666, 4.734, 7.779], [5.213, 7.354, 9.237], [2.608, 4.325, 11.588], [4.788, 8.552, 5.493], [3.839, 9.584, 14.951], [5.046, 6.046, 10.218], [4.737, 2.256, 7.259], [7.858, 1.748, 14.219], [1.644, 3.34, 8.791], [6.424, 5.077, 6.185], [8.87, 2.815, 13.587], [6.554, 0.572, 10.34], [0.87, 1.19, 10.611], [10.08, 2.195, 12.678], [8.926, 6.031, 8.05], [8.643, 1.626, 8.987], [3.774, 10.405, 6.765], [3.561, 0.19, 13.811], [7.834, 5.057, 11.836], [4.245, 7.67, 7.996], [7.83, 5.786, 5.684], [4.999, 8.616, 10.287], [1.404, 4.589, 6.548], [4.534, 1.442, 13.805], [0.259, 5.933, 12.464], [8.938, 6.659, 6.539], [8.978, 0.225, 6.767], [1.096, 8.995, 15.257], [2.813, 1.052, 8.846], [2.606, 5.434, 10.433], [1.998, 2.076, 9.819], [0.194, 10.218, 12.951], [4.945, 5.926, 11.839], [6.436, 5.722, 12.434], [8.029, 9.513, 7.325], [7.875, 6.409, 20.436], [9.533, 1.38, 24.296], [4.286, 9.213, 23.195], [0.787, 7.774, 24.72], [6.034, 1.378, 24.297], [1.199, 2.832, 19.393], [9.533, 6.629, 24.295], [0.809, 1.662, 21.088], [2.535, 8.097, 22.903], [7.783, 9.216, 23.199], [2.535, 6.626, 24.292], [4.277, 9.682, 21.042], [0.781, 5.334, 24.662], [0.784, 3.963, 23.194], [9.373, 4.951, 20.528], [7.779, 5.336, 24.669], [2.277, 0.143, 20.668], [0.707, 0.86, 18.635], [7.785, 2.528, 24.722], [0.525, 9.565, 21.012], [6.035, 2.849, 22.907], [2.579, 9.351, 19.196], [7.786, 7.778, 24.723], [4.284, 7.775, 24.721], [7.783, 3.966, 23.197], [3.497, 1.574, 17.09], [9.726, 1.618, 17.314], [4.34, 2.749, 18.592], [7.946, 9.431, 21.076], [2.534, 2.846, 22.902], [4.282, 2.525, 24.721], [6.24, 10.413, 20.563], [7.78, 0.087, 24.671], [9.522, 0.127, 22.712], [5.789, 1.357, 19.121], [5.985, 9.055, 19.103], [0.787, 2.525, 24.72], [2.53, 0.122, 22.71], [2.817, 5.419, 20.585], [2.216, 5.461, 16.058], [2.627, 6.667, 19.042], [3.844, 5.922, 17.333], [0.683, 3.07, 17.277], [4.36, 3.922, 16.844], [9.565, 2.944, 19.58], [0.785, 9.213, 23.195], [9.533, 8.101, 22.907], [6.03, 0.126, 22.711], [0.781, 0.084, 24.664], [4.284, 3.964, 23.194], [2.531, 5.372, 22.71], [7.683, 1.429, 20.957], [6.035, 3.947, 18.971], [6.035, 6.626, 24.296], [6.028, 5.375, 22.709], [6.042, 5.499, 20.462], [3.006, 1.796, 19.805], [4.382, 6.789, 20.981], [4.285, 0.084, 24.667], [7.617, 3.997, 20.982], [6.035, 8.1, 22.908], [4.352, 4.178, 21.014], [9.522, 5.376, 22.71], [7.472, 2.583, 19.297], [9.572, 0.716, 20.696], [9.534, 2.851, 22.907], [2.534, 1.377, 24.294], [4.217, 8.11, 19.415], [4.284, 5.333, 24.666], [2.755, 4.142, 18.874], [0.927, 4.398, 20.925], [9.968, 5.727, 18.868], [3.534, 9.851, 12.318], [4.776, 6.251, 15.55], [6.216, 9.558, 16.233], [8.669, 0.504, 18.724], [3.782, 8.083, 17.217], [9.4, 3.846, 14.688], [9.326, 8.185, 19.282], [2.487, 3.091, 15.685], [6.461, 4.078, 15.36], [6.622, 9.283, 13.882], [1.234, 4.541, 12.436], [8.042, 2.697, 17.292], [5.337, 6.375, 18.675], [6.575, 0.476, 12.657], [2.371, 10.024, 17.093], [10.246, 5.65, 16.28], [10.334, 0.695, 15.621], [2.974, 7.335, 14.597]]}, "structure_after_r2SCAN": {"cell_angstrom": [10.5, 10.5, 30.0], "elements": "Si O O O O O O Si O Si O O Si O Si Si O O O O O O O Si O Si Si Si O Si O O Si O Si O O O Si Si O O O O O O Si Si O O O O O O Si Si O O O O O Si Si O O O O Si O Si O Si O Hf Hf O Hf Hf Hf O O Hf Hf O O Hf Hf O Hf O O O O O O O Hf O Hf Hf O O O Hf O O O O O O Hf O O Hf O O O Hf O O O Hf O O O Hf O Hf O O O O O O O Hf Hf O Hf Hf O O O O O O Ra O O O Ra La Ra O O O O La La Ra O La", "tags": "000101010101000101100110101010011100000101101001111000110010110010111110122221212221221211212122211112212211221111111222222112211121212112212111111111111111111111", "positions_angstrom": [[4.192, 7.309, 6.399], [10.113, 2.678, 7.075], [5.676, 0.878, 5.277], [4.098, 7.234, 12.334], [7.445, 2.252, 6.782], [3.95, 4.659, 12.383], [2.158, 2.069, 6.553], [10.263, 0.797, 11.73], [2.629, 6.923, 6.171], [0.6, 10.214, 14.347], [1.363, 6.406, 8.499], [2.446, 8.044, 10.452], [7.486, 5.762, 8.733], [6.693, 7.176, 8.62], [5.198, 10.013, 6.096], [7.965, 0.384, 9.781], [8.448, 8.192, 6.532], [7.711, 5.125, 10.19], [0.598, 6.574, 13.742], [10.499, 6.681, 6.132], [5.989, 3.708, 5.409], [2.744, 2.765, 11.034], [0.369, 6.598, 10.996], [3.377, 1.341, 7.349], [1.992, 0.667, 14.224], [1.363, 6.176, 6.872], [3.736, 8.524, 11.326], [5.959, 2.256, 6.159], [7.749, 3.393, 12.283], [1.162, 3.162, 7.235], [6.44, 9.789, 7.117], [9.064, 5.585, 12.43], [1.661, 6.665, 10.043], [8.846, 0.262, 11.168], [8.837, 1.728, 7.38], [5.156, 6.067, 6.039], [8.263, 9.516, 8.935], [6.666, 4.734, 7.779], [5.213, 7.354, 9.237], [2.569, 4.278, 11.559], [4.788, 8.552, 5.493], [3.743, 9.391, 14.841], [5.021, 6.037, 10.196], [4.737, 2.256, 7.259], [7.812, 1.479, 13.966], [1.644, 3.34, 8.791], [6.424, 5.077, 6.185], [8.756, 2.659, 13.442], [6.467, 0.604, 10.168], [0.786, 1.152, 10.503], [10.066, 2.141, 12.607], [8.926, 6.031, 8.05], [8.643, 1.626, 8.987], [3.774, 10.405, 6.765], [3.496, 0.073, 13.784], [7.749, 4.93, 11.788], [4.245, 7.67, 7.996], [7.83, 5.786, 5.684], [4.983, 8.601, 10.291], [1.404, 4.589, 6.548], [4.47, 1.332, 13.821], [0.162, 5.828, 12.425], [8.938, 6.659, 6.539], [8.978, 0.225, 6.767], [1.037, 8.853, 15.075], [2.813, 1.052, 8.846], [2.577, 5.386, 10.405], [1.956, 2.049, 9.802], [0.189, 10.115, 12.778], [4.903, 5.88, 11.819], [6.387, 5.628, 12.403], [8.029, 9.513, 7.325], [7.549, 6.012, 20.463], [9.262, 0.908, 24.164], [4.015, 8.742, 23.063], [0.516, 7.302, 24.588], [5.763, 0.906, 24.165], [0.886, 2.382, 19.265], [9.262, 6.158, 24.163], [0.425, 1.148, 20.874], [2.264, 7.625, 22.771], [7.512, 8.744, 23.067], [2.264, 6.154, 24.16], [4.018, 9.22, 20.935], [0.51, 4.862, 24.53], [0.514, 3.491, 23.062], [9.147, 4.643, 20.394], [7.508, 4.864, 24.537], [1.998, -0.313, 20.547], [0.493, 0.512, 18.351], [7.514, 2.056, 24.59], [0.296, 9.049, 20.894], [5.764, 2.377, 22.775], [2.341, 8.92, 19.066], [7.515, 7.306, 24.591], [4.013, 7.303, 24.589], [7.512, 3.494, 23.065], [3.3, 1.336, 17.069], [9.47, 1.309, 17.12], [4.09, 2.459, 18.632], [7.648, 8.979, 20.896], [2.264, 2.374, 22.77], [4.011, 2.053, 24.589], [5.957, 10.076, 20.462], [7.509, -0.385, 24.539], [9.252, -0.345, 22.58], [5.512, 1.07, 19.161], [5.668, 8.822, 18.922], [0.516, 2.053, 24.588], [2.259, -0.35, 22.578], [2.533, 4.984, 20.413], [2.197, 5.246, 15.894], [2.603, 6.183, 18.81], [3.87, 5.656, 17.115], [0.41, 2.785, 17.107], [4.217, 3.659, 16.856], [9.31, 2.775, 19.296], [0.514, 8.741, 23.062], [9.262, 7.629, 22.775], [5.759, -0.346, 22.579], [0.51, -0.388, 24.532], [4.013, 3.492, 23.062], [2.26, 4.9, 22.578], [7.523, 0.984, 20.82], [5.843, 3.608, 18.891], [5.764, 6.155, 24.164], [5.758, 4.903, 22.577], [5.797, 5.08, 20.37], [2.732, 1.342, 19.737], [4.122, 6.341, 20.839], [4.014, -0.388, 24.535], [7.398, 3.584, 20.882], [5.764, 7.628, 22.776], [4.051, 3.704, 20.819], [9.251, 4.904, 22.578], [7.277, 2.211, 19.202], [9.297, 0.006, 20.516], [9.263, 2.379, 22.775], [2.264, 0.905, 24.162], [3.986, 7.729, 19.298], [4.013, 4.861, 24.534], [2.387, 3.675, 18.795], [0.656, 3.976, 20.824], [9.712, 5.641, 18.858], [3.47, 9.83, 12.25], [4.817, 6.075, 15.389], [6.029, 8.481, 15.735], [8.466, 0.125, 18.551], [3.604, 7.788, 17.032], [9.105, 3.688, 14.601], [8.068, 7.678, 18.722], [2.311, 2.854, 15.696], [6.235, 3.432, 15.187], [6.332, 9.017, 13.396], [1.186, 4.486, 12.381], [7.736, 2.294, 17.152], [5.328, 6.14, 18.543], [6.388, 0.362, 12.467], [2.264, 9.784, 17.008], [10.125, 5.344, 16.293], [10.156, 0.496, 15.406], [2.738, 7.125, 14.52]]}, "run_times": ["melt and quench of 2 cells with the learned potential PET-MAD, 64 runs (162 atoms): 2,928 to 5,736 s each on 4 vCPUs (AMD EPYC, Intel Xeon).", "r²SCAN relaxation, 128 runs (162 atoms): 255 to 2,929 s each on 16 vCPUs (AMD EPYC, Intel Xeon).", "HSE06 single point, 4 runs (162 atoms): 498 to 577 s each on 16 vCPUs (AMD EPYC)."]}